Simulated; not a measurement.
{"formula": "SbAsP2", "space_group": "R3m", "property": "plasma frequency and Fermi velocity", "method": {"name": "r²SCAN+rVV10", "program": "The DFT code and BoltzTraP2 26.3.1", "known_error": "In our tests on 28 metals, its plasma frequencies missed the measured ones by 13% in the median and were mostly too high, most of all in the magnets Fe and FeSn, at 1.7 and 2.6 times the measured."}, "notes": ["BoltzTraP2 interpolated the bands from 598 irreducible k-points. The sums over the Fermi surface are at 300 K, without spin–orbit coupling. The plasma frequency is Drude's, unscreened. All electrons are taken to have one mean free path λ, which isn't calculated. Correlations that make electrons heavier are left out."], "structure": {"cell": {"a": 3.673, "c": 23.057}, "sites": [["Sb", "3a", 0, 0, 0], ["As", "3a", 0, 0, 0.1952], ["P", "3a", 0, 0, 0.4761], ["P", "3a", 0, 0, 0.7291]], "relaxed_in": "r²SCAN+rVV10", "starting_structure": "a calculated one from the Alexandria database"}, "values": {"plasma_frequency_eV": 2.34, "rms_fermi_velocity_1e5_m_per_s": 5.77, "resistivity_times_mean_free_path_1e-16_ohm_m2": 55.0, "lowest_plasma_frequency_eV": 1.92, "highest_plasma_frequency_eV": 2.53, "resistivity_times_mean_free_path_along_best_axis_1e-16_ohm_m2": 49.6, "resistivity_times_mean_free_path_along_worst_axis_1e-16_ohm_m2": 70.3}, "ground_state": {"method": "r²SCAN+rVV10", "program": "dft", "energy_above_hull_meV_per_atom": 117, "magnetic_order": "none"}, "notes_on_the_results": {"notes": ["The plasma frequency is 2.53 eV in the ab plane and 1.92 along c, with a root mean square of 2.34. On their own k-mesh, these sums have 0.14 states per eV and atom at the Fermi level.", "The resistivity times λ is 49.6 × 10⁻¹⁶ Ω m² in the ab plane and 70.3 along c, with a harmonic mean of 55.0."]}, "run_times": {"this_property": ["r²SCAN+rVV10 single point with band energies, 4 runs (4 atoms, 578 k-points): from 14 s (bands at 88 k-points) to 40 s (bands at 320 k-points) on 4 vCPUs (Intel Xeon), summing to 1.9 min.", "r²SCAN+rVV10 single point with band energies (4 atoms, 578 k-points, bands at 598 k-points): 12 s on 16 vCPUs (Intel Xeon).", "BoltzTraP2, band interpolation and Boltzmann transport, 3 runs (4 atoms, 3 bands): from 9 s (88 irreducible k-points) to 10 s (598 irreducible k-points) on 4 vCPUs (AMD EPYC), summing to 28 s.", "Together these used 13 vCPU-minutes."]}}